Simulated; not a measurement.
{"formula": "Cs3CrO4", "space_group": "C2", "property": "band gap", "method": {"name": "HSE06, without phonons or spin–orbit coupling", "program": "dft", "known_error": "In our tests on 44 magnetic insulators of 3d metals, HSE06 missed the measured gap, mostly an edge of absorption, by 0.7 eV on average, and was usually too wide."}, "notes": ["The least direct gap is taken within one spin.", "Coordinates of k are in the reciprocal axes of the conventional cell.", "The remaining notes are on the crystal's structure and ground state.", "r²SCAN+U can choose the wrong magnetic order, or give one to a crystal that really has none.", "With a U, an order of the d orbitals can distort a crystal far more than it really does."], "caution": "The crystal's structure or ground state is in some doubt; see the notes after the results.", "values": {"band_gap_eV": 2.36, "gap_type": "indirect", "valence_top_at": "zone-boundary point k = (1, 0, −0.5)", "conduction_bottom_at": "zone-boundary point k = (0.5, 0.5, −0.5)", "least_direct_gap_eV": 2.44, "least_direct_gap_at": "zone-boundary point k = (1, 0, −0.5)", "sizes_of_the_largest_moments_within_atomic_spheres_μB": {"Cr": 0.78}}, "structure": {"cell": {"a": 10.853, "b": 6.745, "c": 6.333, "beta": 125.19}, "sites": [["Cs", "2a", 0, 0, 0], ["Cs", "4c", 0.239, 0.4921, 0.244], ["Cr", "2b", 0, 0.5378, 0.5], ["O", "4c", 0.0036, 0.6841, 0.7234], ["O", "4c", 0.1607, 0.4003, 0.6439]], "relaxed_in": "r²SCAN+U (U = 1 eV on Cr)", "starting_structure": "a calculated one from the Alexandria database"}, "ground_state": {"method": "r²SCAN+U", "program": "dft", "energy_above_hull_meV_per_atom": 33, "band_gap_eV": 0.62, "magnetic_order": "ferromagnetic", "kind_of_order_is_decided_in_this_method": false}, "notes_on_the_results": {"notes": ["Both edges belong to the majority spin.", "The remaining notes are on the crystal's structure and ground state.", "The crystal's relaxation began in space group Imm2 with 8 atoms in the primitive cell, and didn't keep that symmetry.", "The crystal lies 33 meV per atom above another structure of this formula, one built by analogy with a form of Cs₃VO₄, in space group Pnma.", "The magnetic order is undecided, since the lowest states are too close to rank with confidence.", "The gap depends on the order: in r²SCAN+U and on the same k-points, another state, with opposed spins and no net moment, has a gap that is 0.09 eV wider."]}, "run_times": {"this_property": ["HSE06 single point with band energies (8 atoms, 45 k-points, bands at 6 k-points, spin-polarised): 18 s on 16 vCPUs (AMD EPYC 9R45)."]}}